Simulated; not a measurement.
{"conductor": "OsAl (CsCl type)", "fault": "a fault with a vector of about [0.65 -0.65 0.5], which began as the antiphase boundary on (1 1 0), with the vector 1/2[1 -1 1]", "series": ["Planar faults in OsAl (CsCl type)", "The antiphase boundary on (1 1 0), with the vector 1/2[1 -1 1], in CsCl type conductors"], "method_of_the_energies": "Plane-wave PAW DFT in our DFT code, at 0 K, without vibrations or spin–orbit coupling. The periodic cell has 36 atoms, and two faults about 19 Å apart, which an inversion makes alike. r²SCAN relaxed its atoms (to 0.015 eV/Å, on a coarser mesh, and without the program's test for saddles) and its third vector. The energies are single points on a mesh of 948 k-points in the whole zone, in 2 layers along the normal, with a Gaussian smearing of 0.15 eV extrapolated to none, and with the search for lower electronic states on. Those in PBEsol and RPBE are on r²SCAN's structures, scaled evenly to each method's own bulk volume. The plane waves fade out smoothly around 540 eV in r²SCAN, 450 eV in PBEsol and 450 eV in RPBE. The fault's energy is the excess over the perfect crystal, on the same k-points in the plane, so that much of their error cancels.", "method_of_the_resistance": "Landauer transmission at zero bias between two semi-infinite perfect crystals, from plane-wave PAW DFT in our DFT code, in r²SCAN, PBEsol, LAK (the meta-GGA of Lebeda, Aschebrock and Kümmel) and PBEsol+SOC (with spin–orbit coupling), all on one structure. The junction's potential comes from a slab of 48 atoms, with about 15 Å or more of each crystal, k-points that span 38 Å or more, a Gaussian smearing of 0.1 eV and no search for lower electronic states. The program then solved that slab again with Fermi–Dirac occupations at 300 K, on k-points that it chose for an error of 2% in the resistance (468 inequivalent ones in r²SCAN, where the table of runs counts the first run's). Each crystal's potential comes from a bulk run of its own. The plane waves fade out smoothly around 540 eV in r²SCAN, 330 eV in PBEsol, 570 eV in LAK and 330 eV in PBEsol+SOC. The conductance per area, G, is averaged over the electrons' energies at 300 K, with the atoms at rest, and is summed over 861 inequivalent k-points in r²SCAN, which the program refined. With G₁ and G₂ the perfect crystals' ballistic conductances, the specific resistance is 1/G − (1/G₁ + 1/G₂)/2, a formula that takes the arriving electrons' directions to be randomised. 1 fΩ m² is 10⁻¹⁵ Ω m². The junction is one fault of the periodic cell, cut midway to the next on each side, and not relaxed again.", "structure_found_by": "The crystal above a plane was moved by the vector. r²SCAN relaxed that from a shaken start, in its smallest repeat. So it's the sharp fault, with no search for a wider or rebuilt one.", "tests": "For four faults in Cu, Ru and NiAl, a cell about 1.5 times as long, on finer meshes, changed the energy by under 1% and the resistance by under 3%. On 15 ordered grain boundaries in 11 conductors, 25 Å of each crystal in the slab changed the resistance by at most 0.5%. As a second code, SIESTA with TBtrans repeated 21 of our smaller general boundaries and faults in PBEsol, on the same structures and by the same formula. Of those, 9 had guests, and all were drawn at random. Our DFT code's whole resistance differed from SIESTA's by a median 0.9%, and by at most 19%.", "lab_check": "We found no usable measurement of the resistance of a boundary or fault in such a compound. On elemental metals' clean boundaries this method missed its lab check, as in earlier studies, since real polycrystals resisted up to several times as much. These energies haven't been compared with measurements.", "geometry": {"r²SCAN_lattice_constants_A": [2.998, 2.998, 2.998], "further_slide_as_it_relaxed_A": 0.6}, "doubts": ["Some of these results are doubtful; see the notes after them."], "energy_J_m2": {"r²SCAN": 0.316, "PBEsol": 0.306, "RPBE": 0.266}, "resistance": {"r²SCAN": {"specific_resistance_fOhm_m2": 1.47, "conductance_per_fOhm_m2": 0.4527, "perfect_crystal's_ballistic_conductance_per_fOhm_m2": 1.36, "percent_of_channels_reflected": 66.7, "program's_estimate_of_the_k_sum's_error_in_the_conductance_percent": 1.5}, "PBEsol": {"specific_resistance_fOhm_m2": 1.37, "conductance_per_fOhm_m2": 0.4762, "perfect_crystal's_ballistic_conductance_per_fOhm_m2": 1.37, "percent_of_channels_reflected": 65.3, "program's_estimate_of_the_k_sum's_error_in_the_conductance_percent": 1.5}, "LAK": {"specific_resistance_fOhm_m2": 1.55, "conductance_per_fOhm_m2": 0.4362, "perfect_crystal's_ballistic_conductance_per_fOhm_m2": 1.34, "percent_of_channels_reflected": 67.5, "program's_estimate_of_the_k_sum's_error_in_the_conductance_percent": 1.5}, "PBEsol+SOC": {"specific_resistance_fOhm_m2": 1.6, "conductance_per_fOhm_m2": 0.4155, "perfect_crystal's_ballistic_conductance_per_fOhm_m2": 1.24, "percent_of_channels_reflected": 66.5, "program's_estimate_of_the_k_sum's_error_in_the_conductance_percent": 1.6}}, "its_range_across_methods_as_percent_of_their_mean": 15.3, "resistivity_that_one_such_fault_across_a_line_every_10_nm_would_add_uOhm_cm": {"r²SCAN": 14.7, "PBEsol": 13.7, "LAK": 15.5, "PBEsol+SOC": 16.0}, "copper_by_the_same_methods": {"of": "the mean of six asymmetric high-angle grain boundaries", "specific_resistance_fOhm_m2": {"r²SCAN": 0.185, "PBEsol": 0.184, "LAK": 0.19}, "this_one's_over_that": {"r²SCAN": 7.9, "PBEsol": 7.4, "LAK": 8.2}}, "the_fault": {"about": "In r²SCAN, against the perfect crystal with as many atoms. An atom is disturbed if its dozen or so nearest neighbours lie, as a root mean square, over 0.26 Å from their places on either side, where one of the wrong element counts as missing.", "repeat's_area_A2": 12.7, "excess_volume_A3_per_A2": 0.17, "disturbed_atoms_per_nm2": 31.5, "thickness_of_their_layer_A": 2.4, "change_in_pairs_within_2.8_A_per_nm2": {"Al–Al": 0.0, "Al–Os": -15.7, "Os–Os": 15.7}, "shortest_distances_A": {"Al–Al": {"here": 2.89, "in_the_bulk": 3.0}, "Al–Os": {"here": 2.54, "in_the_bulk": 2.6}, "Os–Os": {"here": 2.64, "in_the_bulk": 3.0}}, "roomiest_hole's_distance_to_its_atoms_A": {"here": 1.82, "in_the_bulk": 1.68}}, "structure": {"repeat_in_the_plane_A": [[2.9976, 0.0, 0.0], [0.0, 4.2392, 0.0]], "lower_crystal": {"fills_the_heights_below_A": -1.06, "vectors_A": [[-2.9976, 0.0, 0.0], [0.0, -4.2392, 0.0], [0.0, 2.1196, 2.1196]], "atoms_A": [["Al", 2.998, 2.12, -2.12], ["Os", 1.499, 2.12, 0.0]]}, "atoms_between_A": [["Os", 1.499, 2.12, 0.0], ["Al", 0.0, 0.0, 0.0], ["Os", 1.499, -0.001, 2.119], ["Al", 0.0, 2.119, 2.12], ["Os", 1.499, 2.116, 4.232], ["Al", 0.0, -0.002, 4.243], ["Al", 0.0, 2.127, 6.347], ["Os", 1.499, 0.008, 6.365], ["Al", 0.0, 4.192, 8.416], ["Os", 1.499, 2.094, 8.575], ["Os", 0.0, 1.516, 10.666], ["Al", 1.499, 3.657, 10.826], ["Os", 0.001, 3.6, 12.877], ["Al", 1.499, 1.481, 12.894], ["Al", 1.499, 3.61, 14.998], ["Os", 0.001, 1.492, 15.009], ["Os", 0.001, 3.607, 17.122], ["Al", 1.499, 1.487, 17.122], ["Os", 0.0, 1.486, 19.241], ["Al", 1.499, 3.606, 19.241]], "upper_crystal": {"fills_the_heights_above_A": 20.301, "vectors_A": [[-2.9976, 0.0, 0.0], [0.0, -4.2392, 0.0], [0.0, 2.1196, 2.1196]], "atoms_A": [["Al", 1.499, 1.486, 17.122], ["Os", 0.0, 1.486, 19.241]]}}, "notes_on_the_results": {"doubts": ["Its two sides slid by a further 0.6 Å, so its vector is now about [0.65 -0.65 0.5] in the conventional cell's three vectors, and its values aren't those of the ideal antiphase boundary."]}, "run_times": ["r²SCAN relaxation of the bulk, in our DFT code (2 atoms): 8 s on one H100.", "r²SCAN relaxation of the faulted cell, in our DFT code (36 atoms): 237 s on 16 vCPUs (Intel Xeon).", "r²SCAN single points of the grains' perfect crystals, in our DFT code, 2 runs (2 atoms): 12 to 57 s each on 16 vCPUs (AMD EPYC, Intel Xeon 6975P-C).", "r²SCAN single point of the bicrystal, in our DFT code (36 atoms): 297 s on 32 vCPUs (AMD EPYC).", "PBEsol relaxation of the bulk, in our DFT code (2 atoms): 8 s on 16 vCPUs (Intel Xeon).", "PBEsol single point of the bicrystal, in our DFT code (36 atoms): 201 s on 32 vCPUs (AMD EPYC).", "PBEsol single points of the grains' perfect crystals, in our DFT code (2 atoms): 76 s on 16 vCPUs (Intel Xeon Platinum 8124M).", "RPBE relaxation of the bulk, in our DFT code (2 atoms): 9 s on 16 vCPUs (Intel Xeon).", "RPBE single point of the bicrystal, in our DFT code (36 atoms): 138 s on 32 vCPUs (AMD EPYC).", "RPBE single points of the grains' perfect crystals, in our DFT code (2 atoms): 59 s on 16 vCPUs (AMD EPYC 9755).", "r²SCAN transmission in our DFT code (48 atoms): 851 s on 32 vCPUs (AMD EPYC 9755).", "PBEsol transmission in our DFT code (48 atoms): 237 s on 32 vCPUs (AMD EPYC).", "LAK transmission in our DFT code (48 atoms): 2,908 s on 32 vCPUs (Intel Xeon).", "PBEsol+SOC transmission in our DFT code (48 atoms): 2,092 s on 32 vCPUs (AMD EPYC)."]}